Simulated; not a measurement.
{"material": "amorphous Ga₂₉Sn₂₈In₂₂Zn₂₁ oxide", "family": "amorphous oxide semiconductors", "design": {"base": "Zn", "second": "Sn", "second_percent": 28, "third": "Ga", "third_percent": 29, "fourth": "In", "fourth_percent": 22}, "nominal_atomic_percent": {"Ga": 11.44, "In": 8.68, "O": 60.55, "Sn": 11.05, "Zn": 8.28}, "method": "One cell of this glass, which learned potentials quenched from the melt and DFT then relaxed. One cell's values scatter about the glass's. Springs kept the hot anions from pairing. So fast a quench leaves more disorder than a real glass has, and the composition may really crystallise or unmix. VASP then calculated the cells in r²SCAN+rVV10 at one k-point, without spin. A cell counts as relaxed if no force is over 0.15 eV/Å. A learned potential proposes how the ions follow a strain or a field, and directions in which it slides are pinned. That can leave one cell's modulus a fifth too high. The moduli are Voigt's averages, an upper bound. Neighbours are counted within 1.32 times the cation's usual distance to its three nearest anions, and their means are over the cations. The mean bond length averages each kind of bond's median. The formation energy is from the elements' crystals and molecules, whose runs had their own cutoff and k-meshes, with no correction. The electrons' responses are plain r²SCAN's. ε∞ is from our DFT code, by perturbation theory on a 3×3×3 mesh, with the cells as VASP had relaxed them. The ions' part of κ is VASP's, with Born charges from a finite field at one k-point. The spectrum is VASP's, of independent electrons on a 3×3×3 mesh, with the empty bands raised by HSE06's shift. Tauc's line is fitted where α is 30,000 to 200,000 per cm, and no gap is given where it ends well below the cells' lowest transitions. The index is at 633 nm, from our DFT code's ε∞, with that spectrum's dispersion.", "check_against_measurements": {"summary": "Against measurements on dense films and bulk glasses of oxides and oxynitrides, this method's mean error, and its root-mean-square error in a change, were: density 1% low and 5% (45 cases); Young's modulus 18% low and 21% (29 cases); index 1% high and 3% (34 cases); dielectric constant κ 3% low and 37% (76 cases); Tauc gap 13% low and 23% (31 cases, and 1 with no value). Over amorphous materials of all sorts, they were 1% high and 2% for 50 bond lengths, and 1% high and 13% for 53 coordination numbers. No formation energy or thermal conductivity was compared. Those cases had ε∞ from VASP's finite field at one k-point, so the index and κ with our DFT code's ε∞ haven't been compared with measurements.", "properties": {"density": {"bar": "met", "least_change_taken_as_resolved": "12%"}, "Young's modulus": {"bar": "missed, with an error in a change of 21% (23% among films), against a bar of 11% and 64% for predicting no change", "least_change_taken_as_resolved": "26%"}, "refractive index": {"bar": "missed, with an error in a change of 4.1% among films, against a bar of 3.5% and 19% for predicting no change", "least_change_taken_as_resolved": "7%"}, "dielectric constant κ": {"bar": "missed, with an error in a change of 37% (45% among films), against a bar of 15% and 90% for predicting no change", "least_change_taken_as_resolved": "57%"}, "mean bond length": {"bar": "missed, with an error in a change of 2.7% among films, against a bar of 2% and 22% for predicting no change", "least_change_taken_as_resolved": "4%"}, "mean coordination number": {"bar": "missed, with an error in a change of 13% (15% among films), against a bar of 10% and 69% for predicting no change", "least_change_taken_as_resolved": "17%"}}}, "atoms_in_the_cell": {"Ga": 11, "In": 9, "O": 61, "Sn": 11, "Zn": 9}, "density_g_per_cm3": 6.108, "youngs_modulus_gpa": 101.896, "mean_coordination": 4.975, "mean_bond_length_angstrom": 2.024, "formation_energy_ev_per_atom": -1.774, "static_dielectric_constant": 14.347, "refractive_index": 2.092, "bulk_modulus_gpa": 100.135, "shear_modulus_gpa": 38.295, "electronic_dielectric_constant": 4.162, "hse06_gap_between_levels_at_gamma_ev": 2.369, "failures": [], "structure_from_the_learned_potential": {"cubic_cell_side_angstrom": 10.87, "positions_angstrom": {"Ga": [[2.798, 2.666, 0.49], [7.043, 0.483, 4.326], [7.033, 2.404, 6.628], [9.582, 1.745, 2.635], [0.556, 4.164, 1.618], [1.964, 7.718, 5.992], [4.178, 5.768, 5.853], [8.739, 5.99, 1.387], [1.288, 10.65, 2.271], [9.532, 8.298, 5.75], [3.585, 8.257, 3.532]], "In": [[9.069, 3.997, 4.53], [5.518, 1.909, 9.987], [6.192, 3.509, 2.079], [10.251, 0.559, 10.52], [0.642, 7.915, 0.368], [4.14, 0.616, 2.272], [4.344, 10.152, 6.471], [2.19, 1.658, 8.081], [0.28, 9.778, 8.218]], "O": [[1.063, 0.469, 6.76], [4.585, 2.402, 1.135], [6.232, 9.942, 5.51], [3.493, 2.554, 9.545], [6.025, 7.735, 10.745], [0.366, 7.906, 5.077], [8.482, 7.789, 1.088], [2.331, 0.915, 1.076], [8.448, 8.528, 4.244], [1.133, 3.461, 10.832], [7.468, 4.853, 0.751], [1.513, 8.295, 7.663], [1.464, 3.651, 8.149], [5.982, 1.921, 5.173], [7.729, 6.422, 9.255], [6.628, 1.522, 8.169], [4.251, 6.019, 9.184], [10.634, 5.341, 5.107], [10.141, 8.506, 9.632], [10.856, 8.079, 2.357], [7.067, 2.125, 0.517], [7.82, 4.098, 6.385], [3.163, 6.388, 4.401], [1.301, 5.692, 2.455], [4.763, 4.113, 3.714], [8.346, 7.031, 6.382], [7.119, 9.198, 8.562], [7.94, 2.828, 3.222], [10.592, 5.653, 7.711], [10.619, 3.328, 3.073], [9.63, 0.804, 8.474], [5.961, 3.966, 9.338], [5.034, 5.278, 1.267], [6.051, 0.187, 2.761], [9.758, 2.135, 0.819], [9.001, 5.806, 3.193], [5.503, 8.027, 3.439], [3.427, 7.219, 1.968], [0.306, 0.829, 3.405], [4.089, 8.936, 8.164], [0.084, 10.053, 1.018], [2.44, 8.642, 10.446], [3.835, 1.264, 6.831], [2.513, 6.1, 6.858], [4.818, 10.807, 10.529], [8.565, 0.157, 2.936], [3.255, 1.392, 3.978], [10.274, 5.347, 0.565], [9.249, 3.995, 9.118], [2.221, 3.545, 5.205], [4.554, 4.106, 6.592], [5.566, 6.863, 6.202], [1.316, 0.302, 9.471], [1.428, 6.318, 9.945], [2.401, 3.544, 2.141], [10.415, 2.933, 5.97], [8.258, 10.401, 10.693], [9.702, 9.818, 6.676], [2.876, 9.771, 2.633], [8.262, 1.215, 5.69], [3.199, 8.873, 5.272]], "Sn": [[5.996, 5.696, 10.288], [8.565, 5.442, 7.708], [2.844, 7.409, 8.904], [4.116, 2.676, 5.203], [0.95, 4.48, 6.422], [8.154, 8.38, 10.062], [10.848, 6.573, 3.588], [6.684, 7.992, 5.079], [10.077, 1.022, 6.443], [0.258, 4.738, 9.53], [3.383, 5.283, 2.64]], "Zn": [[8.428, 3.268, 10.672], [4.149, 4.167, 8.494], [1.49, 2.369, 3.79], [5.337, 7.457, 1.617], [9.231, 9.22, 2.43], [2.884, 10.488, 10.497], [7.824, 0.081, 8.563], [7.3, 0.344, 1.294], [5.405, 9.271, 9.515]]}}, "structure_relaxed_by_dft": {"cubic_cell_side_angstrom": 10.828, "positions_angstrom": {"Ga": [[2.782, 2.646, 0.491], [7.018, 0.434, 4.302], [6.992, 2.389, 6.587], [9.504, 1.757, 2.661], [0.503, 4.092, 1.602], [1.993, 7.67, 5.95], [4.175, 5.693, 5.761], [8.69, 5.983, 1.388], [1.239, 10.59, 2.296], [9.514, 8.274, 5.73], [3.57, 8.224, 3.522]], "In": [[9.025, 4.017, 4.539], [5.513, 1.91, 9.949], [6.151, 3.506, 2.09], [10.237, 0.636, 10.48], [0.648, 7.865, 0.38], [4.117, 0.58, 2.24], [4.361, 10.125, 6.461], [2.185, 1.654, 8.041], [0.296, 9.73, 8.201]], "O": [[1.089, 0.453, 6.706], [4.568, 2.39, 1.156], [6.233, 9.879, 5.495], [3.495, 2.533, 9.511], [6.02, 7.718, 10.703], [0.39, 7.91, 5.049], [8.484, 7.788, 1.083], [2.286, 0.905, 1.086], [8.436, 8.501, 4.214], [1.115, 3.412, 10.768], [7.406, 4.85, 0.769], [1.503, 8.234, 7.625], [1.488, 3.648, 8.125], [5.956, 1.891, 5.114], [7.712, 6.394, 9.235], [6.576, 1.487, 8.122], [4.247, 5.994, 9.143], [10.613, 5.352, 5.098], [10.118, 8.427, 9.584], [0.042, 8.089, 2.365], [7.048, 2.113, 0.53], [7.762, 4.098, 6.352], [3.072, 6.387, 4.37], [1.263, 5.674, 2.37], [4.717, 4.173, 3.744], [8.313, 6.993, 6.351], [7.099, 9.154, 8.502], [7.893, 2.864, 3.209], [10.55, 5.648, 7.694], [10.57, 3.322, 3.119], [9.619, 0.853, 8.437], [5.969, 3.95, 9.28], [4.962, 5.236, 1.233], [6.008, 0.109, 2.74], [9.752, 2.194, 0.857], [8.971, 5.804, 3.191], [5.492, 7.936, 3.432], [3.399, 7.204, 1.934], [0.26, 0.807, 3.461], [4.068, 8.917, 8.148], [0.026, 10.043, 1.013], [2.418, 8.612, 10.402], [3.834, 1.267, 6.806], [2.526, 6.041, 6.829], [4.814, 10.768, 10.539], [8.506, 0.163, 2.929], [3.242, 1.371, 3.948], [10.198, 5.298, 0.539], [9.212, 3.951, 9.065], [2.221, 3.537, 5.18], [4.565, 4.057, 6.566], [5.537, 6.808, 6.158], [1.319, 0.313, 9.434], [1.445, 6.27, 9.926], [2.365, 3.513, 2.145], [10.373, 2.954, 5.99], [8.239, 10.382, 10.617], [9.651, 9.789, 6.68], [2.837, 9.719, 2.634], [8.247, 1.221, 5.649], [3.227, 8.855, 5.267]], "Sn": [[5.968, 5.675, 10.243], [8.527, 5.413, 7.686], [2.836, 7.373, 8.867], [4.095, 2.646, 5.179], [0.969, 4.483, 6.404], [8.135, 8.355, 10.01], [10.828, 6.564, 3.57], [6.687, 7.934, 5.066], [10.062, 1.022, 6.402], [0.256, 4.716, 9.49], [3.328, 5.271, 2.596]], "Zn": [[8.388, 3.28, 10.645], [4.123, 4.146, 8.449], [1.47, 2.342, 3.796], [5.307, 7.443, 1.597], [9.217, 9.211, 2.401], [2.876, 10.446, 10.462], [7.823, 0.088, 8.523], [7.247, 0.311, 1.269], [5.397, 9.255, 9.481]]}}, "run_times": ["r²SCAN response to a field in our DFT code, 4 runs (99 to 101 atoms): 26 to 34 s each on one H100."]}